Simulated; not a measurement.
{"formula": "LiNd2OsO6", "space_group": "P2_1/c", "property": "Mössbauer parameters", "of": {"nucleus": "189Os"}, "method": {"name": "r²SCAN", "program": "our DFT code", "known_error": "These runs use our DFT code's usual PAW data, as the ground state did."}, "notes": ["The parameters are for atoms at rest. Velocities are for the γ ray of 36.2 keV. The coupling is eQVzz, for the ground level's tabulated quadrupole moment Q of +860 mb (Stone, IAEA, INDC(NDS)-0833, 2021).", "The hyperfine field rests on the calculated magnetic order, leaves out its orbital and dipolar parts, which can be as large, and isn't given as a value. It has hardly been tested at this nucleus, and may be several times off.", "The isomer shift is against a source of ¹⁸⁹Ir, from the density at the nucleus by a straight line that is fitted to the measured shifts of 5 sites. So few sites, none of them in an alloy, make the known error itself unsure, and three of them are complex ions, which we calculated in salts of our own choice. We haven't compared this nucleus's calculated couplings with measured ones. Any hyperfine field from the 4f moments of Nd is left out.", "Spin–orbit coupling is left out, which can move the gradients at and beside Os. In our tests it moved some heavy elements' by next to nothing, and Bi's in Bi₂Se₃ by over half.", "The gradients are those of the magnetic state, whose order, uneven filling of the orbitals or slight distortion can give a site a gradient or an asymmetry that the structure's symmetry forbids.", "The gradient at Os depends on how its open d shell is filled, which spin–orbit coupling, left out here, can change. In our tests on four salts of Fe with nearly degenerate d orbitals, the splittings were mostly 1.6 to 3 times too large.", "Where the asymmetry is near 1, the signs and Vzz's axis say little.", "A range runs over a site's atoms, which the magnetic state makes differ.", "The remaining notes are on the crystal's structure and ground state.", "Nd is calculated as trivalent, with its 4f electrons held in the core, so their moment and levels are left out. Its PAW file is pslibrary's, regenerated with an added f projector that was set by agreement with VASP.", "With spin–orbit coupling a gap in r²SCAN is usually too narrow, so it needn't be nearer the real one than the gap without.", "The ground state's values with spin–orbit coupling are our DFT code's without it, plus the changes that VASP finds in r²SCAN, since our DFT code can't add it with our PAW files that hold 4f electrons in the core.", "The magnetic orders were compared without spin–orbit coupling, which is strong on Os, and can change which is lowest.", "r²SCAN can choose the wrong magnetic order, or give one to a crystal that really has none."], "caution": "The crystal's structure or ground state is in some doubt; see the notes after the results.", "structure": {"cell": {"a": 5.438, "b": 5.763, "c": 9.421, "beta": 124.72}, "sites": [["Li", "2a", 0, 0, 0], ["Nd", "4e", 0.2328, 0.0677, 0.7489], ["Os", "2d", 0.5, 0, 0.5], ["O", "4e", 0.1597, 0.1878, 0.4535], ["O", "4e", 0.2656, 0.7131, 0.4488], ["O", "4e", 0.3502, 0.0285, 0.2559]], "relaxed_in": "r²SCAN", "starting_structure": "a calculated one from the Materials Project"}, "values": {"sites": {"Os": {"isomer_shift_mm_per_s": -0.22, "quadrupole_coupling_mm_per_s": {"from": 1.91, "to": 2.23}, "Vzz_1e21_V_per_m2": {"from": 2.68, "to": 3.13}, "asymmetry": {"from": 0.75, "to": 0.94}, "contact_hyperfine_field_T": null}}}, "ground_state": {"method": "r²SCAN", "program": "our DFT code", "energy_above_hull_meV_per_atom": 0, "magnetic_order_without_4f_moments": "antiferromagnetic"}, "notes_on_the_results": {"notes": ["At Os the calculation gives a contact hyperfine field of size 102.0 T.", "By Löwdin's projections in our DFT code, Os's d orbitals hold 5.76 electrons, and dxy + dx²−y² − (dxz + dyz)/2 − dz² is 0.00, with z along the axis of Vzz. These counts move charge from anions to cations, so they compare only between sites with like neighbours, and to about 0.03 electron. A positive imbalance makes Vzz more positive, but uneven p orbitals, which aren't counted, often outweigh it.", "The remaining notes are on the crystal's structure and ground state.", "The ground state's band edges weren't searched for again with spin–orbit coupling, so its gap with that may be too wide.", "Without a U, the gap in r²SCAN of a compound with moments on an open d shell can be several times too narrow."]}, "run_times": {"this_property": ["Our DFT code, r²SCAN single point with electric field gradients (40 atoms, 96 k-points, spin-polarised): 6.5 min on 16 vCPUs (Intel Xeon).", "Our DFT code, r²SCAN single point (40 atoms, 96 k-points, spin-polarised): 87 s on 16 vCPUs (AMD EPYC).", "Together these used 2.1 vCPU-hours."]}}